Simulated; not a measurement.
{"formula": "Mg2InPaO6", "space_group": "R3", "property": "effective masses", "method": {"name": "r²SCAN without spin–orbit coupling or phonons, as the bare bands' conductivity masses, averaged over each edge's carriers at 300 K", "program": "The DFT code and BoltzTraP2 26.3.1"}, "notes": ["A carrier's mass is the harmonic mean over directions.", "The distance to the next band is the least at one k-point, among the states within 0.1 eV of the edge.", "A density-of-states mass gives the effective density of states at 300 K, and can lie under the conductivity mass where a band isn't parabolic.", "Values are capped at 50 mₑ. A heavier mass is only rough, and the interpolation's noise can make it far too light.", "In reality an actinide's 5f bands are much changed by spin–orbit coupling and by correlation, which are left out, so the figures for any edge that is made of them are only a rough guide.", "Coordinates of k are in the reciprocal axes of the conventional cell.", "The remaining notes are on the crystal's structure and ground state.", "Few compounds of Pa have been made, so a missing competing phase is likelier than usual.", "Where empty 5f levels set the gap, that in r²SCAN can be far narrower than a hybrid functional's, and we haven't tested it against measurement.", "With spin–orbit coupling a gap in r²SCAN is usually too narrow, so it needn't be nearer the real one than the gap without."], "caution": "Some of these results are doubtful; see the notes after them.", "values": {"electron_mass_mₑ": "over 50", "electron_masses_by_direction_mₑ": {"in the ab plane": "over 50", "along c": "over 50"}, "electron_density_of_states_mass_mₑ": 24, "effective_density_of_conduction_states_at_300_K_per_cm3": 2.9e+21, "conduction_bottom_at": "Γ", "distance_to_the_next_conduction_band_eV": 0.33, "hole_mass_mₑ": 1.9, "hole_masses_by_direction_mₑ": {"in the ab plane": 1.7, "along c": 2.5}, "hole_density_of_states_mass_mₑ": 4.8, "effective_density_of_valence_states_at_300_K_per_cm3": 2.6e+20, "valence_top_at": "zone-boundary point k = (0.5, 0, 0.5)", "distance_to_the_next_valence_band_eV": 0.34}, "structure": {"cell": {"a": 5.413, "c": 14.418}, "sites": [["Mg", "3a", 0, 0, 0], ["Mg", "3a", 0, 0, 0.4989], ["In", "3a", 0, 0, 0.2105], ["Pa", "3a", 0, 0, 0.7104], ["O", "9b", 0.0134, 0.3056, 0.6051], ["O", "9b", 0.0197, 0.711, 0.1036]], "relaxed_in": "r²SCAN", "starting_structure": "a calculated one from the Alexandria database"}, "ground_state": {"method": "r²SCAN", "program": "dft", "energy_above_hull_meV_per_atom": 58, "magnetic_order": "none"}, "notes_on_the_results": {"notes": ["Electrons, whose edge lies at Γ: 97 mₑ in the ab plane and 64 along c, with a harmonic mean of 83. Their density-of-states mass, with all bands and valleys, is 23.8 mₑ. At the edge's own wavevector, the next band lies 0.57 eV higher. Among the states within 0.1 eV of the edge, that vertical distance falls to about 0.33 eV."], "on_the_method": {"known_error": "We have no test on bands as narrow as its electrons', whose masses depend strongly on the functional, and whose real carriers often hop as small polarons."}}, "run_times": {"this_property": ["r²SCAN single point with band energies (10 atoms, 98 k-points, bands at 74 k-points): 27 s on 4 vCPUs (Intel Xeon).", "r²SCAN single point with band energies, 4 runs (10 atoms, 98 k-points): from 9 s (bands at 320 k-points) to 13 s (bands at 293 k-points) on 16 vCPUs, summing to 45 s.", "BoltzTraP2, band interpolation and Boltzmann transport (10 atoms, 4 bands, 590 irreducible k-points): 8 s on 4 vCPUs (AMD EPYC).", "Together these used 14 vCPU-minutes."]}}